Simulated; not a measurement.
{"formula": "BaB4O7", "space_group": "Pnma", "property": "Seebeck coefficient against doping and temperature", "of": {"carriers": "electrons"}, "method": {"name": "Boltzmann equation at a constant relaxation time, on r²SCAN's bands with spin–orbit coupling", "program": "The DFT code and BoltzTraP2 26.3.1", "known_error": "In our only tests with gaps over 1 eV in r²SCAN, on three oxides and TiCoSb, whose gaps reach 2.2 eV, it fell short of all 14 measured coefficients, typically by a third. Our checks add no k-points between the lines that a note describes, so a value can occasionally be off by several times what they show, above all where many bands cross near an edge, as in a supercell."}, "notes": ["Each mass is that of one parabolic band with as many electrons and the same conductivity or Seebeck coefficient.", "The values without an axis are for grains of all orientations side by side.", "While one sign of carrier conducts, the coefficient depends on how the relaxation time changes with energy, and not on its length. The second set of values has scattering in proportion to the density of states, which in doped crystals missed measurements by more, nearly always falling short, and sometimes had the wrong sign.", "The highest power factor is sought among the dopings of 10¹⁷ to 10²¹ per cm³ that give the coefficient the carriers' own sign, and leave the Fermi level within 0.5 eV of the gap.", "Doping only moves the Fermi level in the static crystal's bands, which is crude at 10²¹ per cm³. Phonon drag and polarons are left out, and whether the crystal can be so doped or so heated isn't calculated.", "The remaining notes are on the crystal's structure and ground state.", "The measured crystal that matches it was made under high pressure, and may be only metastable at normal pressure.", "The gap in r²SCAN is typically 20 to 30% too narrow, by our tests."], "values": {"net_doping_per_cm3": [1e+18, 1e+19, 1e+20, 1e+21], "seebeck_coefficient_microvolt_per_K": {"300 K": [-622, -424, -233, -77], "600 K": [-706, -508, -311, -126], "900 K": [-749, -550, -353, -161]}, "seebeck_coefficient_with_scattering_by_density_of_states_microvolt_per_K": {"300 K": [-559, -362, -174, -54], "600 K": [-655, -457, -263, -97], "900 K": [-708, -509, -313, -130]}, "seebeck_coefficient_by_axis_microvolt_per_K": {"a": {"300 K": [-576, -378, -184, null], "600 K": [-646, -448, -251, null], "900 K": [null, null, null, null]}, "b": {"300 K": [-626, -428, -239, null], "600 K": [-710, -511, -314, null], "900 K": [null, null, null, null]}, "c": {"300 K": [-640, -442, -248, -84], "600 K": [-720, -522, -324, -136], "900 K": [-760, -562, -364, -170]}}, "conductivity_over_relaxation_time_1e18_per_ohm_m_s": {"300 K": [0.014, 0.14, 1.4, 13], "600 K": [0.013, 0.13, 1.3, 11], "900 K": [0.011, 0.11, 1.1, 10]}, "conductivity_over_relaxation_time_by_axis_1e18_per_ohm_m_s": {"a": {"300 K": [0.0088, 0.087, 0.79, 3.3], "600 K": [0.005, 0.05, 0.47, null], "900 K": [null, null, null, null]}, "b": {"300 K": [0.017, 0.17, 1.7, 16], "600 K": [0.016, 0.16, 1.6, null], "900 K": [null, null, null, null]}, "c": {"300 K": [0.018, 0.18, 1.8, 18], "600 K": [0.018, 0.18, 1.8, 17], "900 K": [0.017, 0.17, 1.7, 16]}}, "fermi_level_above_the_conduction_band_bottom_eV": {"300 K": [-0.12, -0.06, 0.01, 0.12], "600 K": [-0.3, -0.18, -0.06, 0.1], "900 K": [-0.5, -0.32, -0.14, 0.07]}, "conductivity_mass_in_electron_masses": {"300 K": [2.0, 2.0, 2.0, 2.2], "600 K": [2.2, 2.2, 2.2, 2.5], "900 K": [2.5, 2.5, 2.5, 2.7]}, "seebeck_mass_in_electron_masses": {"300 K": [2.7, 2.7, 2.7, 2.7], "600 K": [2.6, 2.6, 2.6, 2.4], "900 K": [2.4, 2.4, 2.4, 2.3]}, "highest_power_factor_over_relaxation_time_1e10_W_per_m_K2_s": {"300 K": 9.8, "600 K": 20, "900 K": 27}, "doping_at_that_power_factor_per_cm3": {"300 K": 4e+20, "600 K": 6e+20, "900 K": 8e+20}, "seebeck_coefficient_at_that_power_factor_microvolt_per_K": {"300 K": -138, "600 K": -170, "900 K": -176}, "gap_of_these_bands_eV": 7.21}, "structure": {"cell": {"a": 9.014, "b": 10.997, "c": 4.306}, "sites": [["Ba", "4c", 0.1473, 0.25, 0.2297], ["B", "8d", 0.0894, 0.6264, 0.2062], ["B", "8d", 0.1578, 0.0005, 0.7216], ["O", "4c", 0.3665, 0.25, 0.7861], ["O", "8d", 0.0634, 0.1045, 0.7041], ["O", "8d", 0.1089, 0.6059, 0.8748], ["O", "8d", 0.1957, 0.538, 0.3777]], "relaxed_in": "r²SCAN", "starting_structure": "a measured one from the Crystallography Open Database"}, "ground_state": {"method": "r²SCAN", "program": "dft", "energy_above_hull_meV_per_atom": 0, "magnetic_order": "none"}, "notes_on_the_results": {"notes": ["The bands have a gap of 7.21 eV, against a gap of 7.20 eV without spin–orbit coupling.", "Within 0.3 eV of their bottom, the conduction bands have minima at Γ (one valley) and at Γ (one valley, 0.03 eV higher).", "The sums count the calculated bands' states within 1.2 eV of the band edges, with BoltzTraP2's limit on the Fermi function's argument (fd._FD_XMAX) set to 60. For the second set, our script finds the mean squared velocity at each energy in bins of 0.005 meV, on up to eight randomly shifted k-meshes.", "BoltzTraP2 interpolated the bands from 307 k-points that symmetry leaves distinct, and misses further points near the edges by about 1 meV. The crystal's lattice planes lie up to 11.0 Å apart, so each k-point near a band edge was put on a line of 12 across the zone, at right angles to those planes. As a check, the sums were repeated with lines of half as many, and with a Fourier series that is smoother from one line to the next, each time with other random shifts. That changes the given tables of Seebeck coefficients and conductivities by 5% or less, with a coefficient's size taken as at least 86 μV/K and at most 500. Any that it changes by over 5%, or doesn't give, is null, as is an axis's coefficient wherever its conductivity is. So is any mass or power factor that rests on one, or itself changes by over 10%, or whose best doping isn't settled."]}, "run_times": {"this_property": ["r²SCAN+SOC single point with band energies, 3 runs (48 atoms, 24 k-points): from 24 s (bands at 8 k-points) to 2.9 min (bands at 131 k-points) on 16 vCPUs (AMD EPYC), summing to 3.9 min.", "r²SCAN+SOC single point with band energies, 2 runs (48 atoms, 24 k-points, bands at 93 k-points): 6.5 to 7.9 min each on 16 vCPUs (Intel Xeon).", "BoltzTraP2, band interpolation and Boltzmann transport, 3 runs (48 atoms, 25 bands): from 26 s (307 irreducible k-points) to 30 s (168 irreducible k-points) on 4 vCPUs (AMD EPYC), summing to 86 s.", "BoltzTraP2, band interpolation and search for valleys (48 atoms, 25 bands, 127 irreducible k-points): 2 s on 4 vCPUs (Intel Xeon).", "Together these used 5.0 vCPU-hours."]}}